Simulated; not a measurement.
{"formula": "MgPd6Ga", "space_group": "Cmmm", "property": "plasma frequency and Fermi velocity", "method": {"name": "r²SCAN", "program": "The DFT code and BoltzTraP2 26.3.1", "known_error": "In our tests on 28 metals, its plasma frequencies missed the measured ones by 13% in the median and were mostly too high, most of all in the magnets Fe and FeSn, at 1.7 and 2.6 times the measured."}, "notes": ["BoltzTraP2 interpolated the bands from 5381 irreducible k-points. The sums over the Fermi surface are at 300 K, without spin–orbit coupling. The plasma frequency is Drude's, unscreened. All electrons are taken to have one mean free path λ, which isn't calculated. Correlations that make electrons heavier are left out."], "values": {"plasma_frequency_eV": 4.45, "rms_fermi_velocity_1e5_m_per_s": 4.5, "resistivity_times_mean_free_path_1e-16_ohm_m2": 12.7, "lowest_plasma_frequency_eV": 3.79, "highest_plasma_frequency_eV": 5.05, "resistivity_times_mean_free_path_along_best_axis_1e-16_ohm_m2": 9.93, "resistivity_times_mean_free_path_along_worst_axis_1e-16_ohm_m2": 16.8}, "structure": {"cell": {"a": 7.229, "b": 8.106, "c": 4.086}, "sites": [["Mg", "2a", 0, 0, 0], ["Pd", "4e", 0.25, 0.25, 0], ["Pd", "4h", 0.2927, 0, 0.5], ["Pd", "4j", 0, 0.218, 0.5], ["Ga", "2b", 0.5, 0, 0]], "relaxed_in": "r²SCAN", "starting_structure": "a calculated one from the Alexandria database"}, "ground_state": {"method": "r²SCAN", "program": "dft", "energy_above_hull_meV_per_atom": 29, "magnetic_order": "none"}, "notes_on_the_results": {"notes": ["The plasma frequency is 5.05 eV along a, 4.42 along c and 3.79 along b, with a root mean square of 4.45. On their own k-mesh, these sums have 0.56 states per eV and atom at the Fermi level.", "The resistivity times λ is 9.93 × 10⁻¹⁶ Ω m² along a, 13.2 along c and 16.8 along b, with a harmonic mean of 12.7."]}, "run_times": {"this_property": ["r²SCAN single point with band energies (8 atoms, 360 k-points, bands at 112 k-points): 22 s on 4 vCPUs (AMD EPYC).", "r²SCAN single point with band energies, 13 runs (8 atoms, 360 k-points): from 9 s (bands at 283 k-points) to 20 s (bands at 1,076 k-points) on 16 vCPUs (AMD EPYC), summing to 3.2 min.", "BoltzTraP2, band interpolation and Boltzmann transport, 4 runs (8 atoms, 8 bands): from 8 s (283 irreducible k-points) to 26 s (1,969 irreducible k-points) on 4 vCPUs (AMD EPYC), summing to 55 s.", "BoltzTraP2, band interpolation and Boltzmann transport (8 atoms, 8 bands, 5,381 irreducible k-points): 2.0 min on 32 vCPUs (AMD EPYC).", "Together these used 2.0 vCPU-hours."]}}